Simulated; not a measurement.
{"formula": "Y3GaS6", "space_group": "Cmc2_1", "property": "Seebeck coefficient against doping and temperature", "of": {"carriers": "holes"}, "method": {"name": "Boltzmann equation at a constant relaxation time, on r²SCAN's bands with spin–orbit coupling", "program": "The DFT code and BoltzTraP2 26.3.1", "known_error": "In our only tests with gaps over 1 eV in r²SCAN, on three oxides and TiCoSb, whose gaps reach 2.2 eV, it fell short of all 14 measured coefficients, typically by a third. Our checks add no k-points between the lines that a note describes, so a value can occasionally be off by several times what they show, above all where many bands cross near an edge, as in a supercell."}, "notes": ["Each mass is that of one parabolic band with as many holes and the same conductivity or Seebeck coefficient.", "The values without an axis are for grains of all orientations side by side.", "While one sign of carrier conducts, the coefficient depends on how the relaxation time changes with energy, and not on its length. The second set of values has scattering in proportion to the density of states, which in doped crystals missed measurements by more, nearly always falling short, and sometimes had the wrong sign.", "Doping only moves the Fermi level in the static crystal's bands, which is crude at 10²¹ per cm³. Phonon drag and polarons are left out, and whether the crystal can be so doped or so heated isn't calculated.", "The remaining notes are on the crystal's structure and ground state.", "The gap in r²SCAN is typically 20 to 30% too narrow, by our tests."], "structure": {"cell": {"a": 10.694, "b": 13.287, "c": 6.451}, "sites": [["Y", "4a", 0, 0.0984, 0], ["Y", "8b", 0.185, 0.4002, 0.0875], ["Ga", "4a", 0, 0.2996, 0.6251], ["S", "4a", 0, 0.2832, 0.2758], ["S", "4a", 0, 0.459, 0.7691], ["S", "8b", 0.1626, 0.03, 0.2928], ["S", "8b", 0.1647, 0.2331, 0.8025]], "relaxed_in": "r²SCAN", "starting_structure": "a calculated one from the Materials Project"}, "values": {"net_doping_per_cm3": [1e+18, 1e+19, 1e+20, 1e+21], "seebeck_coefficient_microvolt_per_K": {"300 K": [564, 367, 184, 80], "600 K": [694, 496, 304, 148], "900 K": [766, 568, 372, 193]}, "seebeck_coefficient_with_scattering_by_density_of_states_microvolt_per_K": {"300 K": [494, 298, 115, 6], "600 K": [601, 403, 209, 55], "900 K": [674, 476, 280, 111]}, "seebeck_coefficient_by_axis_microvolt_per_K": {"a": {"300 K": [551, 353, 162, 43], "600 K": [653, 455, 261, null], "900 K": [null, null, null, null]}, "b": {"300 K": [null, null, null, null], "600 K": [null, null, null, null], "900 K": [null, null, null, null]}, "c": {"300 K": [584, 389, 216, 95], "600 K": [714, 517, 323, 144], "900 K": [764, 566, 368, 177]}}, "conductivity_over_relaxation_time_1e18_per_ohm_m_s": {"300 K": [0.032, 0.31, 2.8, 16], "600 K": [0.019, 0.19, 1.8, null], "900 K": [null, null, null, null]}, "conductivity_over_relaxation_time_by_axis_1e18_per_ohm_m_s": {"a": {"300 K": [0.059, 0.58, 5.1, 18], "600 K": [0.028, 0.28, 2.6, null], "900 K": [null, null, null, null]}, "b": {"300 K": [null, null, null, null], "600 K": [null, null, null, null], "900 K": [null, null, null, null]}, "c": {"300 K": [0.033, 0.33, 3.0, 26], "600 K": [0.025, 0.25, 2.4, 21], "900 K": [0.019, 0.19, 1.9, 17]}}, "fermi_level_below_the_valence_band_top_eV": {"300 K": [-0.1, -0.04, 0.03, 0.13], "600 K": [-0.29, -0.17, -0.05, 0.1], "900 K": [-0.5, -0.32, -0.14, 0.06]}, "conductivity_mass_in_electron_masses": {"300 K": [0.89, 0.9, 1.0, 1.8], "600 K": [1.5, 1.5, 1.6, null], "900 K": [null, null, null, null]}, "seebeck_mass_in_electron_masses": {"300 K": [1.7, 1.7, 1.8, 2.8], "600 K": [2.4, 2.4, 2.4, 3.0], "900 K": [2.8, 2.8, 2.8, 3.0]}, "highest_power_factor_over_relaxation_time_1e10_W_per_m_K2_s": {"300 K": 10, "600 K": null, "900 K": null}, "doping_at_that_power_factor_per_cm3": {"300 K": 7e+20, "600 K": null, "900 K": null}, "seebeck_coefficient_at_that_power_factor_microvolt_per_K": {"300 K": 92, "600 K": null, "900 K": null}, "with_a_coefficient_of_at_least_100_microvolt_per_K": {"highest_power_factor_over_relaxation_time_1e10_W_per_m_K2_s": {"300 K": 10}, "doping_at_that_power_factor_per_cm3": {"300 K": 5e+20}, "seebeck_coefficient_at_that_power_factor_microvolt_per_K": {"300 K": 101}}, "gap_of_these_bands_eV": 2.5}, "ground_state": {"method": "r²SCAN", "program": "dft", "energy_above_hull_meV_per_atom": 0, "magnetic_order": "none"}, "notes_on_the_results": {"notes": ["The bands have a gap of 2.50 eV, against a gap of 2.50 eV without spin–orbit coupling.", "Within 0.3 eV of their top, the valence bands have maxima at Γ (one valley), at the zone-boundary point k = (0, 1, 0) (one valley, 0.10 eV lower), at the zone-boundary point k = (0, 1, 0) (one valley, 0.17 eV lower), at a point near k = (0.25, 0, 0) (2 valleys, 0.21 eV lower) and further off at other points. Here k is in the reciprocal axes of the conventional cell. Valleys with a barrier of under 15 meV between them count as one. Where two bands cross, the interpolation can make the crossing look like a valley.", "The sums count the calculated bands' states within 1.2 eV of the band edges, with BoltzTraP2's limit on the Fermi function's argument (fd._FD_XMAX) set to 60. For the second set, our script finds the mean squared velocity at each energy in bins of 0.005 meV, on up to eight randomly shifted k-meshes.", "BoltzTraP2 interpolated the bands from 2,756 k-points that symmetry leaves distinct, and misses further points near the edges by about 2 meV. The crystal's lattice planes lie up to 8.3 Å apart, so each k-point near a band edge was put on a line of 16 across the zone, at right angles to those planes. As a check, the sums were repeated with lines of half as many, with other random shifts. That changes the given tables of Seebeck coefficients and conductivities by 5% or less, with a coefficient's size taken as at least 86 μV/K and at most 500. Any that it changes by over 5%, or doesn't give, is null, as is an axis's coefficient wherever its conductivity is. So is any mass or power factor that rests on one, or itself changes by over 10%, or whose best doping isn't settled.", "The highest power factor is sought among the dopings of 10¹⁷ to 10²¹ per cm³ that give the coefficient the carriers' own sign, and leave the Fermi level within 0.5 eV of the gap. At 300 K its coefficient is under 100 μV/K in size, so the carriers' own conduction of heat would leave a poor thermoelectric."]}, "run_times": {"this_property": ["r²SCAN+SOC single point with band energies, 14 runs (20 atoms, 24 k-points): from 43 s (bands at 24 k-points) to 8.7 min (bands at 228 k-points) on 16 vCPUs, summing to 79 min.", "BoltzTraP2, band interpolation and Boltzmann transport, 2 runs (20 atoms, 38 bands): 34 s (1,300 irreducible k-points) and 84 s (2,756 irreducible k-points) on 4 vCPUs (AMD EPYC).", "BoltzTraP2, band interpolation and search for valleys (20 atoms, 38 bands, 253 irreducible k-points): 2 s on 4 vCPUs (Intel Xeon).", "Together these used 21 vCPU-hours."]}}